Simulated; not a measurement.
{"formula": "Ni0.75Ge0.25O", "space_group": "Fm-3m", "property": "random alloy", "of": {"alloy": "Ni1-xGexO", "x": 0.25}, "method": {"name": "r²SCAN+U (U = 2.4 eV on Ni) on a special quasirandom cell of 64 atoms, at 0 K and without the entropy of mixing; the gap is HSE06's without spin–orbit coupling, from that cell's highest filled level to its lowest empty one", "program": "The DFT code, and icet 4.0 for the arrangement", "known_error": "In our tests on 44 magnetic insulators of 3d metals, HSE06 missed the measured gap, mostly an edge of absorption, by 0.7 eV on average, and was usually too wide."}, "notes": ["The gap is that of one small arrangement, whose outermost levels may lie on a few atoms, so it can differ in a larger cell.", "The cell's spins were started in the antiferromagnetic order that was found for NiO. No other start was tried, so a lower state may exist, and a real alloy's spins may be disordered. The mixing energy is taken from each end member's own lowest state, which for GeO has no moments.", "r²SCAN+U can choose the wrong magnetic order for an end member, or give one to a crystal that really has none.", "The distances are means over each shared site's 6 nearest atoms in the structure that is given, and leave out any bond that the cell has formed since.", "The formation energy is relative to Ni's fitted energy, diamond Ge and O₂'s fitted energy."], "caution": "Some of these results are doubtful; see the notes after them.", "values": {"band_gap_eV": 1.24, "mixing_energy_meV_per_atom": -14.7, "interaction_parameter_eV_per_shared_site": -0.157, "formation_energy_eV_per_atom": -1.077, "net_spin_moment_μB_per_atom": null, "mean_sizes_of_spin_moments_in_atomic_spheres_μB": {"Ni": 1.63}, "density_g_per_cm3": 5.99, "volume_Å3_per_atom": 10.83, "volume_above_vegards_law_percent": 10.4, "mean_lengths_of_the_given_structures_bonds_Å": {"Ni–O": 2.23, "Ge–O": 2.53}}, "structure": {"cell": {"a": 4.463}, "sites": [[{"Ni": 0.75, "Ge": 0.25}, "4a", 0, 0, 0], ["O", "4b", 0.5, 0.5, 0.5]], "relaxed_in": "r²SCAN+U", "starting_structure": "one between the relaxed NiO and GeO, both begun in the structure of NiO, which is a measured one from the Crystallography Open Database"}, "ground_state": {"method": "r²SCAN+U", "program": "dft", "energy_above_hull_meV_per_atom": 312}, "notes_on_the_results": {"notes": ["The cell didn't keep the structure that is given, since its atoms moved up to 1.4 Å from their sites and it was strained by 12%, so its values are those of a distorted form.", "By a learned potential, GeO would distort in this structure and gain 446 meV per atom. Its energy and volume leave that out, while the alloy's cell was free to distort, so the mixing energy may be too low, and the departure from Vegard's law may be the distortion's.", "Among measured and predicted phases the hull is of Ni2GeO4 (Fd-3m) and Ni, and lies 327 meV per atom below the end members in this structure, from which the mixing energy is taken.", "The cell's net moment of 0.06 μB per atom doesn't count as a value, since it depends on how this one arrangement shares the atoms between the two directions of spin.", "The structure is the supercell's average, in NiO's symmetry, and the atoms lie up to 1.45 Å from its sites. A learned potential took the relaxation's first steps, and DFT finished it.", "The lowest calculated mixture of competing phases rests on the fitted energy of Ni, with which that metal's compounds are usually off by 0.1 eV for each of its atoms, and seldom by over 0.3. Alloys and other metal-rich compounds of Ni are left out in r²SCAN+U, and one of them might lower the mixture."]}, "run_times": {"this_property": ["r²SCAN+U single point, 10 runs: from 2 s (2 atoms, 8×8×8 k-mesh, light settings) to 7 s (4 atoms, 1,323 k-points, spin-polarised) on 4 vCPUs (Intel Xeon), summing to 35 s.", "r²SCAN+U relaxation, 2 runs (spin-polarised, 5 steps): 7 s (4 atoms, 256 k-points) and 10 s (2 atoms, 8×8×8 k-mesh) on 4 vCPUs (Intel Xeon).", "r²SCAN+U single point with band energies, 2 runs (4 atoms, 1,323 k-points, spin-polarised): 10 s (bands at 35 k-points) and 11 s (bands at 156 k-points) on 4 vCPUs (Intel Xeon).", "The learned potential PET-MAD, first guess at the structure, which DFT may not use (2 atoms): 16 s on 4 vCPUs (AMD EPYC).", "r²SCAN single point, 4 runs (2 atoms): from 4 s (9×9×9 k-mesh, spin-polarised, light settings) to 5 s (8×8×8 k-mesh, spin-polarised) on 4 vCPUs (Intel Xeon), summing to 18 s.", "r²SCAN relaxation, 5 runs (2 atoms): from 5 s (9×9×9 k-mesh, 6 steps) to 11 s (8×8×8 k-mesh, 7 steps) on 4 vCPUs (Intel Xeon), summing to 31 s.", "r²SCAN single point with band energies, 4 runs (2 atoms, 11×11×11 k-mesh): from 4 s (bands at 20 k-points) to 9 s (bands at 758 k-points) on 4 vCPUs (Intel Xeon), summing to 25 s.", "The learned potential PET-OMat, relaxations of the shaken end members, with the choice of their supercell (64 atoms): 1.9 min on 4 vCPUs (AMD EPYC).", "icet and the learned potential PET-OMat, search for a special quasirandom structure, and its relaxation to start DFT from (64 atoms): 40 s on 4 vCPUs (AMD EPYC).", "r²SCAN+U relaxation, unconverged, 5 runs (64 atoms, 72 k-points, spin-polarised, 6 steps): 14 to 42 min each on 16 vCPUs (Intel Xeon), summing to 2.3 h.", "r²SCAN+U relaxation (64 atoms, 72 k-points, spin-polarised, 7 steps): 14 min on 16 vCPUs (Intel Xeon).", "r²SCAN+U single point (64 atoms, 144 k-points, spin-polarised): 20 min on 16 vCPUs (Intel Xeon).", "r²SCAN+U single point with band energies, 2 runs (64 atoms, 144 k-points, spin-polarised): 16 min (bands at 150 k-points) and 17 min (bands at 29 k-points) on 16 vCPUs (Intel Xeon).", "HSE06 single point with band energies (64 atoms, 8 k-points, bands at 1 k-point, spin-polarised): 3.4 min on 32 vCPUs (Intel Xeon).", "Together these used 57 vCPU-hours.", "Its runs, timed or not, include those on its pure end members."]}}